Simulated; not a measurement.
{"formula": "Ca3SiO5", "space_group": "R3m", "property": "Seebeck coefficient against doping and temperature", "of": {"carriers": "electrons"}, "method": {"name": "Boltzmann equation at a constant relaxation time, on r²SCAN's bands with spin–orbit coupling", "program": "The DFT code and BoltzTraP2 26.3.1", "known_error": "In our only tests with gaps over 1 eV in r²SCAN, on three oxides and TiCoSb, whose gaps reach 2.2 eV, it fell short of all 14 measured coefficients, typically by a third. Our checks add no k-points between the lines that a note describes, so a value can occasionally be off by several times what they show, above all where many bands cross near an edge, as in a supercell."}, "notes": ["Each mass is that of one parabolic band with as many electrons and the same conductivity or Seebeck coefficient.", "The values without an axis are for grains of all orientations side by side.", "While one sign of carrier conducts, the coefficient depends on how the relaxation time changes with energy, and not on its length. The second set of values has scattering in proportion to the density of states, which in doped crystals missed measurements by more, nearly always falling short, and sometimes had the wrong sign.", "The highest power factor is sought among the dopings of 10¹⁷ to 10²¹ per cm³ that give the coefficient the carriers' own sign, and leave the Fermi level within 0.5 eV of the gap.", "Doping only moves the Fermi level in the static crystal's bands, which is crude at 10²¹ per cm³. Phonon drag and polarons are left out, and whether the crystal can be so doped or so heated isn't calculated.", "The remaining notes are on the crystal's structure and ground state.", "The gap in r²SCAN is typically 20 to 30% too narrow, by our tests."], "caution": "Some of these results are doubtful; see the notes after them.", "values": {"net_doping_per_cm3": [1e+18, 1e+19, 1e+20, 1e+21], "seebeck_coefficient_microvolt_per_K": {"300 K": [-401, -211, -68, null], "600 K": [-492, -296, -123, null], "900 K": [-545, -348, -165, null]}, "seebeck_coefficient_with_scattering_by_density_of_states_microvolt_per_K": {"300 K": [-356, -169, -42, null], "600 K": [-443, -249, -84, null], "900 K": [-494, -297, -118, null]}, "seebeck_coefficient_by_axis_microvolt_per_K": {"a": {"300 K": [-401, -211, -68, null], "600 K": [-492, -296, -123, null], "900 K": [-546, -349, -165, null]}, "c": {"300 K": [-401, -211, -68, null], "600 K": [-492, -296, -123, null], "900 K": [-545, -348, -164, null]}}, "conductivity_over_relaxation_time_1e18_per_ohm_m_s": {"300 K": [0.056, 0.56, 5.3, null], "600 K": [0.054, 0.54, 5.1, null], "900 K": [0.052, 0.52, 5.0, null]}, "conductivity_over_relaxation_time_by_axis_1e18_per_ohm_m_s": {"a": {"300 K": [0.056, 0.56, 5.3, null], "600 K": [0.054, 0.54, 5.1, null], "900 K": [0.052, 0.51, 4.9, null]}, "c": {"300 K": [0.057, 0.56, 5.3, null], "600 K": [0.055, 0.54, 5.2, null], "900 K": [0.052, 0.52, 5.0, null]}}, "fermi_level_above_the_conduction_band_bottom_eV": {"300 K": [-0.06, 0.01, 0.15, null], "600 K": [-0.17, -0.04, 0.14, null], "900 K": [-0.3, -0.12, 0.11, null]}, "conductivity_mass_in_electron_masses": {"300 K": [0.5, 0.5, 0.53, null], "600 K": [0.52, 0.52, 0.55, null], "900 K": [0.54, 0.55, 0.57, null]}, "seebeck_mass_in_electron_masses": {"300 K": [0.49, 0.49, 0.5, null], "600 K": [0.49, 0.49, 0.5, null], "900 K": [0.5, 0.5, 0.5, null]}, "highest_power_factor_over_relaxation_time_1e10_W_per_m_K2_s": {"300 K": 2.9, "600 K": 7.8, "900 K": 14}, "doping_at_that_power_factor_per_cm3": {"300 K": 3e+19, "600 K": 8e+19, "900 K": 1e+20}, "seebeck_coefficient_at_that_power_factor_microvolt_per_K": {"300 K": -131, "600 K": -135, "900 K": -141}, "gap_of_these_bands_eV": 3.82}, "structure": {"cell": {"a": 7.118, "c": 25.142}, "sites": [["Ca", "9b", 0.1505, 0.8495, 0], ["Ca", "9b", 0.1663, 0.8337, 0.7769], ["Ca", "9b", 0.1828, 0.8172, 0.5547], ["Si", "3a", 0, 0, 0.2239], ["Si", "3a", 0, 0, 0.4379], ["Si", "3a", 0, 0, 0.6587], ["O", "3a", 0, 0, 0.059], ["O", "3a", 0, 0, 0.1595], ["O", "3a", 0, 0, 0.3721], ["O", "3a", 0, 0, 0.5928], ["O", "3a", 0, 0, 0.8294], ["O", "3a", 0, 0, 0.945], ["O", "9b", 0.1239, 0.8761, 0.6815], ["O", "9b", 0.125, 0.875, 0.4599], ["O", "9b", 0.208, 0.792, 0.9109]], "relaxed_in": "r²SCAN", "starting_structure": "a calculated one from the Materials Project"}, "ground_state": {"method": "r²SCAN", "program": "dft", "energy_above_hull_meV_per_atom": 52, "magnetic_order": "none"}, "notes_on_the_results": {"notes": ["The bands have a gap of 3.82 eV, against a gap of 3.82 eV without spin–orbit coupling.", "Within 0.3 eV of their bottom, the conduction bands have minima at Γ (one valley).", "The sums count the calculated bands' states within 1.2 eV of the band edges, with BoltzTraP2's limit on the Fermi function's argument (fd._FD_XMAX) set to 60. For the second set, our script finds the mean squared velocity at each energy in bins of 0.005 meV, on up to eight randomly shifted k-meshes.", "BoltzTraP2 interpolated the bands from 312 k-points that symmetry leaves distinct, and misses further points near the edges by about 1 meV. The crystal's lattice planes lie up to 8.4 Å apart, so each k-point near a band edge was put on a line of 16 across the zone, at right angles to those planes. As a check, the sums were repeated with lines of half as many, and with a Fourier series that is smoother from one line to the next, each time with other random shifts. That changes the given tables of Seebeck coefficients and conductivities by 1% or less, with a coefficient's size taken as at least 86 μV/K and at most 500.", "A null Seebeck coefficient at one doping is where the Fermi level would lie over 0.5 eV beyond the gap, which wasn't calculated.", "The remaining notes are on the crystal's structure and ground state.", "Another structure of this formula, one from the Materials Project in space group P-1, lies 36 meV per atom below the crystal."]}, "run_times": {"this_property": ["r²SCAN+SOC single point with band energies, 5 runs (27 atoms, 25 k-points): from 35 s (bands at 12 k-points) to 3.9 min (bands at 134 k-points) on 16 vCPUs, summing to 10 min.", "BoltzTraP2, band interpolation and Boltzmann transport, 3 runs (27 atoms, 20 bands): from 22 s to 34 s (both of those: 312 irreducible k-points) on 4 vCPUs (Intel Xeon), summing to 85 s.", "BoltzTraP2, band interpolation and search for valleys (27 atoms, 20 bands, 50 irreducible k-points): 2 s on 4 vCPUs (AMD EPYC).", "Together these used 2.8 vCPU-hours."]}}